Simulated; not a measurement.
{"formula": "MgMnSbO6", "space_group": "P-31c", "property": "electric field gradients and quadrupole couplings", "method": {"name": "r²SCAN+U (U = 1.7 eV on Mn)", "program": "dft", "known_error": "In our tests on 74 crystals, none a known magnet or with a U, 83 quadrupole couplings lay typically 10% from the measured ones, but small ones can be far off, and in four salts with nearly degenerate d orbitals Fe's Mössbauer splittings were mostly 1.6 to 3 times too large."}, "notes": ["The gradients are for atoms at rest. Vzz is the tensor's principal value of largest size. A coupling is the size of eQVzz/h, for the isotope's tabulated quadrupole moment Q (Stone, IAEA, INDC(NDS)-0833, 2021).", "Spin–orbit coupling is left out, which can move the gradients at and beside Sb. In our tests it moved some heavy elements' by next to nothing, and Bi's in Bi₂Se₃ by over half.", "The gradients are those of the magnetic state, whose order, uneven filling of the orbitals or slight distortion can give a site a gradient or an asymmetry that the structure's symmetry forbids. Where it makes a site's atoms differ, the largest is given. An NQR line leaves out the hyperfine field of that order, which would split it.", "The remaining notes are on the crystal's structure and ground state.", "r²SCAN+U can choose the wrong magnetic order, or give one to a crystal that really has none."], "caution": "Some of these results are doubtful; see the notes after them.", "values": {"sites": {"Mg": {"Vzz_1e21_V_per_m2": 0.21, "asymmetry": 0.0, "isotope": "25Mg", "quadrupole_coupling_size_MHz": 1.02, "highest_NQR_line_MHz": 0.307}, "Mn": {"Vzz_1e21_V_per_m2": 1.2, "asymmetry": 0.0, "isotope": "55Mn", "quadrupole_coupling_size_MHz": 9.54, "highest_NQR_line_MHz": 2.86}, "Sb": {"Vzz_1e21_V_per_m2": 6.45, "asymmetry": 0.0, "Vzz_axis": "along c", "isotope": "121Sb", "quadrupole_coupling_size_MHz": 84.7, "highest_NQR_line_MHz": 25.4}, "O": {"Vzz_1e21_V_per_m2": -5.55, "asymmetry": 0.72, "isotope": "17O", "quadrupole_coupling_size_MHz": 3.44, "highest_NQR_line_MHz": 0.951}}}, "structure": {"cell": {"a": 5.049, "c": 8.756}, "sites": [["Mg", "2b", 0, 0, 0], ["Mn", "2c", "1/3", "2/3", 0.25], ["Sb", "2d", "2/3", "1/3", 0.25], ["O", "12i", 0.0133, 0.3585, 0.1319]], "relaxed_in": "r²SCAN+U (U = 1.7 eV on Mn)", "starting_structure": "a calculated one from the Alexandria database"}, "ground_state": {"method": "r²SCAN+U", "program": "dft", "energy_above_hull_meV_per_atom": 150, "magnetic_order": "ferromagnetic"}, "notes_on_the_results": {"notes": ["By Löwdin's projections, Sb's p orbital along the axis of Vzz holds 0.57 electrons, and the two across it 0.60 each on average. These counts move charge from anions to cations, so they compare only between sites with like neighbours, and to about 0.03 electron. In our tests an imbalance of under 0.2 electron followed the gradient poorly.", "At Mg, Mn and O, a coarser mesh of k-points may change the gradient by up to a quarter, or by 0.04 × 10²¹ V/m² where it is small.", "The remaining notes are on the crystal's structure and ground state.", "The electrons with a U may settle in several states, and this is the lowest that a search found in this cell.", "The crystal comes out as a metal with its U, which suits insulators: a U favours moments, and an order of charges or orbitals that would open a gap can be missed."]}, "run_times": {"this_property": ["r²SCAN+U single point with electric field gradients, 2 runs (18 atoms, spin-polarised): 31 s (600 k-points) and 58 s (1,296 k-points) on 16 vCPUs (AMD EPYC).", "r²SCAN+U single point (18 atoms, 600 k-points, spin-polarised): 30 s on 16 vCPUs (AMD EPYC).", "Together these used 32 vCPU-minutes."]}}